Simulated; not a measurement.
{"formula": "Cs2HgPuCl6", "space_group": "Pmmn", "property": "Bader charges", "method": {"name": "r²SCAN+rVV10, with Bader's analysis of the density", "program": "our DFT code", "known_error": "In our tests on over 100 crystals, our DFT code's and VASP's mean charges of an element differed by 0.01 e in the median, and by about 0.3 e at most, in perchlorates, where our DFT code's match a calculation with all the electrons."}, "notes": ["A Bader charge is not an oxidation state: in a salt it's usually smaller, and in an alloy it also counts how the atoms share the space.", "Our own script averages the atoms' charges, and gives any maximum of the density on a bond between two like atoms of a non-metal or metalloid to those atoms.", "The values leave out spin–orbit coupling.", "The remaining notes are on the crystal's structure and ground state.", "A partly filled 5f shell has several states in r²SCAN, and a calculation can end in one that is up to 0.1 eV per atom above the lowest, with another gap and another ranking of the magnetic orders.", "r²SCAN puts the filled 5f levels of plutonium too high and the empty ones too low, so the real gap may be much wider than r²SCAN's, as it was by 1.5 to 2 eV in our tests of three dioxides.", "r²SCAN+rVV10 can choose the wrong magnetic order, or give one to a crystal that really has none."], "caution": "The crystal's structure or ground state is in some doubt; see the notes after the results.", "structure": {"origin_choice": 2, "cell": {"a": 7.413, "b": 11.139, "c": 9.282}, "sites": [["Cs", "4e", 0.25, 0.011, 0.1997], ["Hg", "2a", 0.25, 0.25, 0.6713], ["Pu", "2b", 0.25, 0.75, 0.8176], ["Cl", "4e", 0.25, 0.5157, 0.8231], ["Cl", "4f", 0.4935, 0.25, 0.3721], ["Cl", "4f", 0.5007, 0.25, 0.9842]], "relaxed_in": "r²SCAN+rVV10", "starting_structure": "a calculated one from the Alexandria database"}, "values": {"mean_charges_e": {"Cs": 0.9, "Hg": 0.09, "Pu": 2.21, "Cl": -0.68}, "mean_basin_volumes_Å3": {"Cs": 39.3, "Hg": 41.4, "Pu": 17.8, "Cl": 33.2}}, "ground_state": {"method": "r²SCAN+rVV10", "program": "our DFT code", "energy_above_hull_meV_per_atom": 113, "magnetic_order": "antiferromagnetic"}, "notes_on_the_results": {"notes": ["The basins leave out 12% of the cell, where the density is under 0.001 electrons per bohr³.", "The remaining notes are on the crystal's structure and ground state.", "The crystal's strongest bonds, judged by their lengths, formed layers before its relaxation, and now form a three-dimensional network.", "The ground state's moments on plutonium are the spins alone, without the orbital moments that spin–orbit coupling brings. The real moments on plutonium, and their order, may be quite different, or they may vanish.", "The ground state's band edges weren't searched for again with spin–orbit coupling, so its gap with that may be too wide."]}, "run_times": {"this_property": ["Our DFT code, r²SCAN+rVV10 single point with Bader charges (40 atoms, 30 k-points, spin-polarised): 2.7 min on 16 vCPUs (Intel Xeon)."]}}